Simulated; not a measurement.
{"formula": "Zr2Fe12As7", "space_group": "Pm", "property": "relaxed structure and formation energy", "method": {"name": "r²SCAN", "program": "dft", "known_error": "On magnetic metals in our tests, it missed measured formation enthalpies by 0.08 eV per atom and volumes by 2% on average. Its competing phases and elements may have used any of our builds. Put on one zero, their energies agreed within 0.13 meV per atom in nine of ten, but about one magnetic run in fifty ended in another state."}, "notes": ["The hull is built from a list of measured and predicted phases of these elements, in the same method. Most of those were relaxed by a learned potential and then loosely by DFT, which in a few left the potential's cell as it was.", "In our tests the cohesive energies of 22 transition metals missed by 0.4 eV per atom on average, and a compound carries its elements' errors in proportion.", "The states at the Fermi level are averaged over about 0.1 eV.", "A label such as Zr1 counts that element's sites, in the structure's order.", "r²SCAN puts the magnetic metals Cr, Fe and Co too low in energy beside many of their compounds, so one that has been made can seem unstable, most of all where that element is among its competing phases. In our tests, the formation energies of CoSb, Co₂P, Zr₂Co, HfCo₂, FeGe, FeSi and Cr₃Si lay about 0.1 to 0.2 eV per atom above measured ones, but those of Pt's alloys with Cr or Fe (CrPt₃, FePt, FePt₃ and Fe₃Pt) lay about as far below.", "r²SCAN can give a metal moments that are too large, or that the real one lacks, and can choose the wrong order."], "caution": "Some of these results are doubtful; see the notes after them.", "structure": {"cell": {"a": 9.765, "b": 3.566, "c": 9.877, "beta": 119.58}, "sites": [["Zr", "1a", 0, 0, 0], ["Zr", "1b", 0.3351, 0.5, 0.6617], ["Fe", "1a", 0.1208, 0, 0.741], ["Fe", "1a", 0.2688, 0, 0.3719], ["Fe", "1a", 0.3927, 0, 0.1673], ["Fe", "1a", 0.6221, 0, 0.884], ["Fe", "1a", 0.7814, 0, 0.6174], ["Fe", "1a", 0.8403, 0, 0.2238], ["Fe", "1b", 0.0549, 0.5, 0.3017], ["Fe", "1b", 0.2502, 0.5, 0.948], ["Fe", "1b", 0.512, 0.5, 0.3996], ["Fe", "1b", 0.5947, 0.5, 0.135], ["Fe", "1b", 0.702, 0.5, 0.7577], ["Fe", "1b", 0.8839, 0.5, 0.4849], ["As", "1a", 0.0842, 0, 0.4851], ["As", "1a", 0.4036, 0, 0.9176], ["As", "1a", 0.5225, 0, 0.6013], ["As", "1a", 0.6772, 0, 0.3431], ["As", "1b", 0.2285, 0.5, 0.1871], ["As", "1b", 0.8007, 0.5, 0.0418], ["As", "1b", 0.9625, 0.5, 0.7667]], "relaxed_in": "r²SCAN", "before_relaxation": {"source": "a guess, made by putting other elements into another crystal's structure, and relaxing or resizing it with learned potentials", "space_group": "P-6", "cell": {"a": 9.49, "c": 3.819}, "sites": [["Zr", "1a", 0, 0, 0], ["Zr", "1d", "1/3", "2/3", 0.5], ["Fe", "3j", 0.1171, 0.3701, 0], ["Fe", "3j", 0.377, 0.2029, 0], ["Fe", "3k", 0.028, 0.7311, 0.5], ["Fe", "3k", 0.529, 0.118, 0.5], ["As", "1e", "2/3", "1/3", 0], ["As", "3j", 0.0817, 0.5974, 0], ["As", "3k", 0.2268, 0.0192, 0.5]]}}, "values": {"formation_energy_eV_per_atom": -0.235, "energy_above_hull_meV_per_atom": 76, "cohesive_energy_eV_per_atom": 4.4, "band_gap_eV": 0.0, "states_at_fermi_level_per_eV_per_atom": 0.44, "unenhanced_sommerfeld_coefficient_mJ_per_K2_per_mol_of_atoms": 1.03, "density_g_per_cm3": 7.65, "volume_Å3_per_atom": 14.24, "magnetic_order": "ferrimagnetic", "kind_of_order_is_decided_in_this_method": true, "net_moment_μB_per_formula_unit": 11.25, "dimensions_of_bonding": 3, "is_polar": true, "nearest_neighbours_Å": {"Fe–As": 2.32, "Zr–As": 2.74}, "neighbours": {"Zr1": "6 As (2 at 2.74, 2 at 2.79 and 2 at 2.82 Å), 12 Fe at 3.24 to 3.34 Å and 2 Zr at 3.57 Å [ZrAs₆ trigonal prism]", "Zr2": "6 As (2 at 2.82, 2 at 2.83 and 2 at 2.89 Å), 9 Fe at 3.13 to 3.32 Å and 2 Zr at 3.57 Å [ZrAs₆ trigonal prism]", "Fe1 and Fe4": "4 As at 2.32 to 2.46 Å, 5 Fe (2 at 2.51 to 2.53 and 3 at 2.91 to 3.17 Å) and 3 Zr at 3.13 to 3.30 Å [FeAs₄ tetrahedron, angles 93 to 119°]", "Fe2": "4 As (1 at 2.39, 2 at 2.44 and 1 at 2.55 Å), 5 Fe (2 at 2.57, 1 at 2.82 and 2 at 2.87 Å) and 3 Zr (2 at 3.16 and 1 at 3.30 Å) [FeAs₄ tetrahedron, angles 94 to 116°]", "Fe3": "4 As (1 at 2.44, 2 at 2.47 and 1 at 2.52 Å), 7 Fe at 2.61 to 2.82 Å and 1 Zr at 3.34 Å [FeAs₄ tetrahedron, angles 92 to 120°]", "Fe5 and Fe6": "4 As at 2.38 to 2.50 Å, 7 Fe at 2.56 to 3.02 Å and 1 Zr at 3.27 to 3.30 Å [FeAs₄ tetrahedron, angles 91 to 119°]", "Fe7, Fe8 and Fe11": "4 As at 2.44 to 2.54 Å, 5 Fe (4 at 2.51 to 2.61 and 1 at 2.93 to 3.08 Å) and 3 Zr at 3.22 to 3.32 Å [FeAs₄ tetrahedron, angles 93 to 119°]", "Fe9": "5 As (1 at 2.52 and 4 at 2.64 Å) and 8 Fe at 2.68 to 3.09 Å", "Fe10": "5 As (2 at 2.53, 1 at 2.59 and 2 at 2.70 Å) and 9 Fe at 2.76 to 3.21 Å", "Fe12": "5 As (1 at 2.50, 2 at 2.53 and 2 at 2.65 Å) and 7 Fe at 2.68 to 3.02 Å", "As1, As2 and As3": "7 Fe at 2.32 to 2.70 Å and 2 Zr at 2.82 to 2.89 Å", "As4": "9 Fe at 2.38 to 2.64 Å", "As5, As6 and As7": "7 Fe at 2.42 to 2.59 Å and 2 Zr at 2.74 to 2.82 Å"}, "lowest_mixture_of_other_formulas": [{"formula": "Fe14As", "space_group": "P-1", "share_of_atoms": 0.494, "formation_energy_eV_per_atom": -0.029, "structure_is_from": "our own calculations"}, {"formula": "ZrAs2", "space_group": "Pnma", "share_of_atoms": 0.286, "formation_energy_eV_per_atom": -0.959, "structure_is_from": "the Materials Project"}, {"formula": "FeAs", "space_group": "Pnma", "share_of_atoms": 0.22, "formation_energy_eV_per_atom": -0.105, "structure_is_from": "the Materials Project"}], "energy_above_that_mixture_meV_per_atom": 76}, "notes_on_the_results": {"notes": ["DFT reaches this structure both by itself and after a learned potential has taken the relaxation's first steps. No distortion of lower symmetry was looked for, except any that an order of spins or orbitals brings, so the crystal may be unstable against one.", "The crystal's relaxation began in space group P-6 with 21 atoms in the primitive cell, and didn't keep that symmetry.", "Through its 6 As, each Zr shares faces with 2 Zr, edges with 12 Fe, and corners with 18 Fe. Through its 4 to 5 As, each Fe shares edges with 1 to 3 Zr and 5 to 11 Fe, and corners with 2 to 4 Zr and 12 to 14 Fe (Fe–As–Fe 92 to 147°).", "The formation energy is relative to ω-Zr (lower in r²SCAN than its usual form), ferromagnetic bcc Fe and black As (not its usual form).", "Another structure of this formula, one built by analogy with a form of Zr₂Fe₁₂P₇, in space group P-6, lies 2 meV per atom below the crystal, which counts as a tie, and has nearly the same volume.", "Against the structure on which the magnetic orders were first compared, the lowest one's relaxation strains the crystal by up to 1.4% and shifts atoms by up to 0.14 Å."]}, "run_times": {"relaxation_and_ground_state": ["The learned potential PET-OMat, first guess at the structure, which DFT may not use (21 atoms): 10 s on 4 vCPUs (AMD EPYC).", "r²SCAN single point, 3 runs (21 atoms): from 47 s (176 k-points, light settings) to 57 s (54 k-points, spin-polarised) on 4 vCPUs (Intel Xeon), summing to 2.6 min.", "r²SCAN single point, 23 runs (spin-polarised): from 10 s (21 atoms, 176 k-points, light settings) to 2.3 min (42 atoms, 88 k-points, light settings) on 16 vCPUs, summing to 22 min.", "r²SCAN relaxation, 9 runs: from 8 s (21 atoms, 160 k-points, 2 steps) to 3.6 min (21 atoms, 160 k-points, spin-polarised, 10 steps) on 16 vCPUs, summing to 11 min.", "r²SCAN single point with band energies (21 atoms, 504 k-points, bands at 236 k-points, spin-polarised): 3.1 min on 16 vCPUs (AMD EPYC).", "Together these used 9.7 vCPU-hours."]}}